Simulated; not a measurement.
{"formula": "Sn6NbOF15", "space_group": "Cc", "property": "orbital make-up of the electronic states", "method": {"name": "r²SCAN, with Löwdin's projections of the states", "program": "our DFT code", "known_error": "In our tests on 61 crystals, our DFT code and VASP agreed within 0.05 eV on a centre and 1 point on a share nine times in ten, but another choice of orbitals often changes a share by 10 to 60% of itself, and typically moves a centre by 0.1 eV, or by 0.3 for an early metal's d and 0.7 for a metal's p."}, "notes": ["Our DFT code projects the states on free atoms' orbitals, made orthogonal by Löwdin's method, and our own script averages over energy, so counts and shares are approximate.", "A shell's centre is the mean energy of the middle 80% of its filled states, over all its element's atoms, and its marks are the means around their 10% and 90% points. Its count includes its share of the bonds, so a formally empty shell has one too.", "What a shell has below the lowest energy that is counted, as in the 2s bands of N, O and F, is left out, so its count can be short.", "Energies are from the valence-band top, and states are counted down to −12 eV, or −17 for Sn 5s. A shell may have gaps between its marks, so its centre is a mean and needn't be a level. Weight in a distant band can pull a mark far out, and the centre too.", "The shares of the highest filled and the lowest empty state are means over any states that are degenerate with them. Those within 0.3 eV can differ, since a flatter band nearby can outweigh that state.", "The rest of the states lies in shells that aren't named, such as most elements' outer s, or in no orbital, as between the atoms. Most metals' empty p shells aren't projected on, so their neighbours' counts and shares take in part of that weight.", "These states are calculated without spin–orbit coupling, which would split Sn 5p.", "The remaining notes are on the crystal's structure and ground state.", "In a wide-gap oxide of Ti, V, Nb, Ta, Mo or W, the gap in r²SCAN is typically 0 to 15% below the measured edge of absorption, by our tests."], "values": {"filled_shells": {"Sn 5s": {"electrons_per_atom": 1.7, "centre_eV": -3.04, "lower_mark_eV": -7.4, "upper_mark_eV": -0.3}, "Sn 5p": {"electrons_per_atom": 0.8, "centre_eV": -3.23, "lower_mark_eV": -5.7, "upper_mark_eV": -0.4}, "Nb 4d": {"electrons_per_atom": 2.3, "centre_eV": -5.23, "lower_mark_eV": -6.4, "upper_mark_eV": -2.5}, "O 2p": {"electrons_per_atom": 4.7, "centre_eV": -3.01, "lower_mark_eV": -5.4, "upper_mark_eV": -1.9}, "F 2p": {"electrons_per_atom": 5.6, "centre_eV": -4.13, "lower_mark_eV": -6.1, "upper_mark_eV": -2.8}}, "shares_within_0.3_eV_of_the_valence_band_top_percent": {"Sn 5s": 49, "F 2p": 28, "Sn 5p": 19, "O 2p": 3, "Nb 4d": 1, "the rest": 1}, "shares_within_0.3_eV_of_the_conduction_band_bottom_percent": {"Nb 4d": 73, "F 2p": 19, "Sn 5p": 3, "the rest": 4}, "shares_of_the_highest_filled_state_percent": {"Sn 5s": 50, "F 2p": 26, "Sn 5p": 18, "O 2p": 4, "Nb 4d": 1, "the rest": 1}, "shares_of_the_lowest_empty_state_percent": {"Nb 4d": 73, "F 2p": 19, "Sn 5p": 3, "the rest": 5}}, "structure": {"cell": {"a": 18.795, "b": 7.967, "c": 10.868, "beta": 91.12}, "sites": [["Sn", "4a", 0, 0.0778, 0], ["Sn", "4a", 0.0581, 0.4108, 0.3463], ["Sn", "4a", 0.1311, 0.1836, 0.7263], ["Sn", "4a", 0.2818, 0.1812, 0.4031], ["Sn", "4a", 0.3546, 0.4113, 0.7801], ["Sn", "4a", 0.4128, 0.0785, 0.1279], ["Nb", "4a", 0.2019, 0.3295, 0.0522], ["O", "4a", 0.15, 0.3383, 0.9139], ["F", "4a", 0.0415, 0.3489, 0.7579], ["F", "4a", 0.0558, 0.1318, 0.5724], ["F", "4a", 0.0721, 0.0242, 0.8363], ["F", "4a", 0.1474, 0.4978, 0.6356], ["F", "4a", 0.1473, 0.163, 0.1378], ["F", "4a", 0.265, 0.3364, 0.2154], ["F", "4a", 0.2674, 0.1579, 0.0006], ["F", "4a", 0.2704, 0.499, 0.5068], ["F", "4a", 0.34, 0.0224, 0.2929], ["F", "4a", 0.3572, 0.1324, 0.5544], ["F", "4a", 0.3699, 0.3478, 0.3677], ["F", "4a", 0.4235, 0.495, 0.1529], ["F", "4a", 0.4452, 0.3796, 0.9035], ["F", "4a", 0.4666, 0.1217, 0.7246], ["F", "4a", 0.4902, -0.004, 0.9764]], "relaxed_in": "r²SCAN", "starting_structure": "a calculated one from the Materials Project"}, "ground_state": {"method": "r²SCAN", "program": "our DFT code", "energy_above_hull_meV_per_atom": 0, "magnetic_order": "none"}, "run_times": {"this_property": ["Our DFT code, r²SCAN single point with density of states (46 atoms, 48 k-points, 320-point k-mesh for the density of states): 5.0 min on 16 vCPUs (AMD EPYC)."]}}